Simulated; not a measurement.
{"material": "Sb(0001) on NbSi₂(0001) (C40 structure)", "family": "metal films on silicides and a germanide", "design": {"metal": "Sb(0001)", "substrate": "NbSi2(0001)"}, "interface": "Sb(0001) on NbSi₂(0001) (C40 structure)", "metal_structure": "α-arsenic", "model": "A clean film on a clean face, at 0 K. It is strained to a common cell with at least six of its atoms to a layer, and never to a smaller one or a multiple of that, even where the two lattices match, so it usually meets the face at many different sites. The work of adhesion is the work to part them, or twice the metal's surface energy if that is less. The contact angle follows from it by the Young–Dupré equation.", "method": "r²SCAN+rVV10 with PAW at 450 eV, in the DFT code. The learned potential PET-MAD searched for the face's reconstruction and the film's placing, and DFT relaxed the lowest that it found, with the ceramic's lower half held and the film's outer layers rigid. There is no dipole correction. Each material's crystal and surface energy, and an insulator's band edges, were calculated once beforehand, and aren't among this design's timed runs.", "check_against_measurements": {"summary": "No measurement of wetting was found for these crystals, so the values are unchecked. On insulating oxides and halides, the same method's changes were 0.73 J/m² off, against 0.84 for predicting none.", "properties": {}}, "caution": "Some of these results are doubtful; see the notes after them.", "work_of_adhesion_J_per_m2": 0.6, "work_to_part_J_per_m2": 1.2, "work_to_part_before_sides_relax_J_per_m2": 2.24, "work_to_part_by_PET_MAD_J_per_m2": 0.92, "given_back_as_sides_relax_J_per_m2": {"film": 0.85, "ceramic": 0.19}, "contact_angle_degrees": 0, "metal_surface_energy_J_per_m2": 0.3, "ceramic_surface_energy_mean_of_both_faces_J_per_m2": 2.64, "first_layer_above_highest_ceramic_atom_angstrom": 2.23, "first_layer_to_nearest_ceramic_atom": {"Sb–Nb": {"least_angstrom": 2.8, "mean_angstrom": 2.93, "film_atoms": 9, "film_atoms_near_the_least": 9, "near_means_within_angstrom": 0.35}, "Sb–Si": {"least_angstrom": 2.56, "mean_angstrom": 3.07, "film_atoms": 9, "film_atoms_near_the_least": 4, "near_means_within_angstrom": 0.35}}, "in_the_top_angstrom_of_a_cell_of_the_bare_face": "2 Si and 1 Nb", "area_angstrom2": 138.7, "film_principal_strains": [-0.0252, -0.0252], "angle_as_laid_between_film_shortest_in_plane_bond_and_face_shortest_repeat_degrees": 19.1, "k_mesh": [3, 3, 1], "crystals": ["NbSi₂ is indexed in P6222, with a = 4.783 Å, c = 6.579 Å, as DFT relaxed it. It started from the Crystallography Open Database's entry 1532204, which PET-MAD relaxed first.", "Sb is indexed in R-3m, with a = 4.328 Å, c = 11.344 Å, as DFT relaxed it. It started from the Crystallography Open Database's entry 9009655, which PET-MAD relaxed first."], "structure_relaxed_by_PET_MAD": {"cell_angstrom": [[-11.958, 4.143, 0.0], [2.392, -12.428, 0.0], [0.0, 0.0, 33.883]], "elements": ["Nb", "Nb", "Nb", "Nb", "Nb", "Nb", "Nb", "Si", "Si", "Si", "Si", "Si", "Si", "Si", "Si", "Si", "Si", "Si", "Si", "Si", "Si", "Nb", "Nb", "Nb", "Nb", "Nb", "Nb", "Nb", "Si", "Si", "Si", "Si", "Si", "Si", "Si", "Si", "Si", "Si", "Si", "Si", "Si", "Si", "Nb", "Nb", "Nb", "Nb", "Nb", "Nb", "Nb", "Si", "Si", "Si", "Si", "Si", "Si", "Si", "Si", "Si", "Si", "Si", "Si", "Si", "Si", "Nb", "Nb", "Nb", "Nb", "Nb", "Nb", "Nb", "Si", "Si", "Si", "Si", "Si", "Si", "Si", "Si", "Si", "Si", "Si", "Si", "Si", "Si", "Nb", "Nb", "Nb", "Nb", "Nb", "Nb", "Nb", "Si", "Si", "Si", "Si", "Si", "Si", "Si", "Si", "Si", "Si", "Si", "Si", "Si", "Si", "Nb", "Nb", "Nb", "Nb", "Nb", "Nb", "Nb", "Si", "Si", "Si", "Si", "Si", "Si", "Si", "Si", "Si", "Si", "Si", "Si", "Si", "Si", "Sb", "Sb", "Sb", "Sb", "Sb", "Sb", "Sb", "Sb", "Sb", "Sb", "Sb", "Sb", "Sb", "Sb", "Sb", "Sb", "Sb", "Sb", "Sb", "Sb", "Sb", "Sb", "Sb", "Sb", "Sb", "Sb", "Sb", "Sb", "Sb", "Sb", "Sb", "Sb", "Sb", "Sb", "Sb", "Sb", "Sb", "Sb", "Sb", "Sb", "Sb", "Sb", "Sb", "Sb", "Sb", "Sb", "Sb", "Sb", "Sb", "Sb", "Sb", "Sb", "Sb", "Sb"], "positions_angstrom": [[-3.587, -6.212, 5.577], [-5.978, -2.069, 5.577], [-8.37, 2.074, 5.577], [-10.762, -2.069, 5.577], [-1.195, -2.069, 5.577], [-1.195, -10.354, 5.577], [-8.37, -6.212, 5.577], [-1.224, -7.607, 5.501], [-3.615, -3.465, 5.501], [-6.007, 0.678, 5.501], [-8.399, -3.465, 5.501], [-10.79, 0.678, 5.501], [1.168, -11.75, 5.501], [-6.007, -7.607, 5.501], [-5.949, -4.814, 5.5], [-8.341, -0.672, 5.5], [-10.733, 3.471, 5.5], [-1.166, -4.814, 5.5], [-3.558, -0.672, 5.5], [-3.558, -8.957, 5.5], [1.226, -8.957, 5.5], [-5.979, -6.212, 7.74], [-8.371, -2.07, 7.74], [-10.763, 2.073, 7.74], [-1.196, -6.212, 7.74], [-3.588, -2.07, 7.74], [-3.588, -10.355, 7.74], [1.196, -10.355, 7.74], [-3.517, -4.806, 7.698], [-5.909, -0.663, 7.698], [-5.909, -8.948, 7.698], [-10.692, -0.663, 7.698], [-1.125, -0.663, 7.698], [-1.125, -8.948, 7.698], [-8.3, -4.806, 7.698], [-3.659, -7.618, 7.698], [-6.05, -3.476, 7.698], [-8.442, 0.667, 7.698], [1.125, -7.618, 7.698], [-1.267, -3.476, 7.698], [-3.659, 0.667, 7.698], [-8.442, -7.618, 7.698], [-2.392, -8.285, 9.91], [-4.783, -4.142, 9.91], [-7.175, 0.0, 9.91], [-9.567, -4.142, 9.91], [-0.0, -4.142, 9.91], [-2.392, 0.0, 9.91], [-7.175, -8.285, 9.91], [-4.783, -6.97, 9.91], [-7.175, -2.827, 9.91], [-9.567, 1.315, 9.91], [-0.0, -6.97, 9.91], [-2.392, -2.827, 9.91], [-4.783, 1.315, 9.91], [-9.567, -6.97, 9.91], [-2.392, -5.458, 9.91], [-4.783, -1.315, 9.91], [-4.783, -9.6, 9.91], [-9.567, -1.315, 9.91], [-0.0, -1.315, 9.91], [0.0, -9.6, 9.91], [-7.175, -5.458, 9.91], [-3.582, -6.225, 12.108], [-5.978, -2.068, 12.106], [-8.369, 2.064, 12.104], [1.194, -6.211, 12.11], [-1.195, -2.074, 12.127], [-1.2, -10.358, 12.119], [-8.377, -6.215, 12.101], [-1.142, -7.626, 12.11], [-3.528, -3.496, 12.095], [-5.923, 0.65, 12.11], [-8.319, -3.486, 12.096], [-10.705, 0.652, 12.104], [1.248, -11.777, 12.111], [-5.921, -7.64, 12.087], [-6.034, -4.798, 12.082], [-8.427, -0.655, 12.095], [-10.82, 3.485, 12.097], [-1.246, -4.804, 12.113], [-3.645, -0.65, 12.098], [-3.641, -8.953, 12.103], [1.137, -8.943, 12.095], [-5.978, -6.221, 14.233], [-8.361, -2.066, 14.265], [-10.755, 2.07, 14.272], [-1.186, -6.219, 14.313], [-3.572, -2.076, 14.257], [-3.589, -10.372, 14.293], [1.186, -10.35, 14.281], [-3.538, -4.806, 14.284], [-5.914, -0.658, 14.337], [-5.93, -8.942, 14.289], [-10.704, -0.642, 14.332], [-1.158, -0.644, 14.35], [-1.168, -8.924, 14.308], [-8.315, -4.798, 14.291], [-3.628, -7.655, 14.316], [-6.016, -3.492, 14.278], [-8.396, 0.639, 14.319], [1.168, -7.641, 14.279], [-1.213, -3.504, 14.333], [-3.623, 0.64, 14.345], [-8.42, -7.628, 14.294], [-2.408, -8.288, 16.522], [-4.815, -4.209, 16.44], [-7.15, -0.037, 16.546], [-9.53, -4.126, 16.451], [-0.008, -4.15, 16.532], [-2.364, 0.022, 16.566], [-7.158, -8.238, 16.455], [-4.763, -6.928, 16.453], [-7.09, -2.782, 16.445], [-9.497, 1.412, 16.49], [0.14, -6.95, 16.479], [-2.494, -2.95, 16.452], [-4.731, 1.357, 16.499], [-9.482, -6.864, 16.466], [-2.499, -5.531, 16.496], [-4.782, -1.452, 16.498], [-4.888, -9.665, 16.481], [-9.592, -1.367, 16.478], [0.099, -1.241, 16.477], [-0.041, -9.565, 16.473], [-7.213, -5.508, 16.474], [-3.714, -8.986, 19.088], [-5.753, -0.665, 19.128], [0.241, -10.649, 19.027], [-4.742, -4.683, 19.18], [-1.279, -2.119, 18.668], [-7.63, -7.822, 19.187], [-0.866, -6.098, 18.873], [-9.495, 0.61, 19.132], [-8.909, -3.59, 19.143], [-1.296, -8.633, 20.561], [-3.257, -0.371, 20.633], [-9.369, -6.011, 20.642], [-2.346, -4.232, 20.664], [-11.041, 2.471, 20.785], [-5.296, -7.101, 20.668], [-10.404, -1.685, 20.684], [-7.12, 1.231, 20.779], [-6.509, -2.985, 20.664], [-8.691, 2.951, 23.092], [-7.894, -1.192, 23.092], [-4.705, 1.57, 23.092], [-7.097, -5.334, 23.092], [-3.908, -2.572, 23.092], [-0.719, 0.189, 23.092], [-3.111, -6.715, 23.092], [0.078, -3.953, 23.092], [0.875, -8.096, 23.092], [-3.908, -9.016, 24.602], [-5.502, -0.731, 24.602], [0.078, -10.397, 24.602], [-4.705, -4.874, 24.602], [-1.516, -2.112, 24.602], [-7.894, -7.636, 24.602], [-0.719, -6.255, 24.602], [-9.489, 0.65, 24.602], [-8.691, -3.493, 24.602], [-1.516, -8.556, 26.873], [-3.111, -0.271, 26.873], [-9.489, -5.794, 26.873], [-2.314, -4.414, 26.873], [-11.083, 2.491, 26.873], [-5.502, -7.175, 26.873], [-10.286, -1.652, 26.873], [-7.097, 1.11, 26.873], [-6.3, -3.033, 26.873], [-8.691, 2.951, 28.383], [-7.894, -1.192, 28.383], [-4.705, 1.57, 28.383], [-7.097, -5.334, 28.383], [-3.908, -2.572, 28.383], [-0.719, 0.189, 28.383], [-3.111, -6.715, 28.383], [0.078, -3.953, 28.383], [0.875, -8.096, 28.383]]}, "structure_relaxed_by_DFT": {"cell_angstrom": [[-11.958, 4.143, 0.0], [2.392, -12.428, 0.0], [0.0, 0.0, 33.883]], "elements": ["Nb", "Nb", "Nb", "Nb", "Nb", "Nb", "Nb", "Si", "Si", "Si", "Si", "Si", "Si", "Si", "Si", "Si", "Si", "Si", "Si", "Si", "Si", "Nb", "Nb", "Nb", "Nb", "Nb", "Nb", "Nb", "Si", "Si", "Si", "Si", "Si", "Si", "Si", "Si", "Si", "Si", "Si", "Si", "Si", "Si", "Nb", "Nb", "Nb", "Nb", "Nb", "Nb", "Nb", "Si", "Si", "Si", "Si", "Si", "Si", "Si", "Si", "Si", "Si", "Si", "Si", "Si", "Si", "Nb", "Nb", "Nb", "Nb", "Nb", "Nb", "Nb", "Si", "Si", "Si", "Si", "Si", "Si", "Si", "Si", "Si", "Si", "Si", "Si", "Si", "Si", "Nb", "Nb", "Nb", "Nb", "Nb", "Nb", "Nb", "Si", "Si", "Si", "Si", "Si", "Si", "Si", "Si", "Si", "Si", "Si", "Si", "Si", "Si", "Nb", "Nb", "Nb", "Nb", "Nb", "Nb", "Nb", "Si", "Si", "Si", "Si", "Si", "Si", "Si", "Si", "Si", "Si", "Si", "Si", "Si", "Si", "Sb", "Sb", "Sb", "Sb", "Sb", "Sb", "Sb", "Sb", "Sb", "Sb", "Sb", "Sb", "Sb", "Sb", "Sb", "Sb", "Sb", "Sb", "Sb", "Sb", "Sb", "Sb", "Sb", "Sb", "Sb", "Sb", "Sb", "Sb", "Sb", "Sb", "Sb", "Sb", "Sb", "Sb", "Sb", "Sb", "Sb", "Sb", "Sb", "Sb", "Sb", "Sb", "Sb", "Sb", "Sb", "Sb", "Sb", "Sb", "Sb", "Sb", "Sb", "Sb", "Sb", "Sb"], "positions_angstrom": [[-3.587, -6.212, 5.577], [-5.978, -2.069, 5.577], [-8.37, 2.074, 5.577], [-10.762, -2.069, 5.577], [-1.195, -2.069, 5.577], [-1.195, -10.354, 5.577], [-8.37, -6.212, 5.577], [-1.224, -7.607, 5.501], [-3.615, -3.465, 5.501], [-6.007, 0.678, 5.501], [-8.399, -3.465, 5.501], [-10.79, 0.678, 5.501], [1.168, -11.75, 5.501], [-6.007, -7.607, 5.501], [-5.949, -4.814, 5.5], [-8.341, -0.672, 5.5], [-10.733, 3.471, 5.5], [-1.166, -4.814, 5.5], [-3.558, -0.672, 5.5], [-3.558, -8.957, 5.5], [1.226, -8.957, 5.5], [-5.979, -6.212, 7.74], [-8.371, -2.07, 7.74], [-10.763, 2.073, 7.74], [-1.196, -6.212, 7.74], [-3.588, -2.07, 7.74], [-3.588, -10.355, 7.74], [1.196, -10.355, 7.74], [-3.517, -4.806, 7.698], [-5.909, -0.663, 7.698], [-5.909, -8.948, 7.698], [-10.692, -0.663, 7.698], [-1.125, -0.663, 7.698], [-1.125, -8.948, 7.698], [-8.3, -4.806, 7.698], [-3.659, -7.618, 7.698], [-6.05, -3.476, 7.698], [-8.442, 0.667, 7.698], [1.125, -7.618, 7.698], [-1.267, -3.476, 7.698], [-3.659, 0.667, 7.698], [-8.442, -7.618, 7.698], [-2.392, -8.285, 9.91], [-4.783, -4.142, 9.91], [-7.175, 0.0, 9.91], [-9.567, -4.142, 9.91], [0.0, -4.142, 9.91], [-2.392, 0.0, 9.91], [-7.175, -8.285, 9.91], [-4.783, -6.97, 9.91], [-7.175, -2.827, 9.91], [-9.567, 1.315, 9.91], [0.0, -6.97, 9.91], [-2.392, -2.827, 9.91], [-4.783, 1.315, 9.91], [-9.567, -6.97, 9.91], [-2.392, -5.458, 9.91], [-4.783, -1.315, 9.91], [-4.783, -9.6, 9.91], [-9.567, -1.315, 9.91], [0.0, -1.315, 9.91], [0.0, -9.6, 9.91], [-7.175, -5.458, 9.91], [-3.588, -6.217, 12.105], [-5.987, -2.053, 12.117], [-8.368, 2.069, 12.116], [1.19, -6.207, 12.103], [-1.194, -2.069, 12.114], [-1.2, -10.348, 12.123], [-8.374, -6.209, 12.09], [-1.142, -7.631, 12.112], [-3.528, -3.476, 12.086], [-5.928, 0.664, 12.129], [-8.315, -3.489, 12.086], [-10.706, 0.656, 12.093], [1.25, -11.774, 12.095], [-5.911, -7.621, 12.083], [-6.039, -4.784, 12.091], [-8.431, -0.642, 12.095], [-10.819, 3.498, 12.093], [-1.256, -4.792, 12.112], [-3.658, -0.644, 12.096], [-3.64, -8.944, 12.122], [1.129, -8.942, 12.086], [-5.954, -6.203, 14.259], [-8.373, -2.069, 14.248], [-10.755, 2.072, 14.26], [-1.186, -6.201, 14.294], [-3.596, -2.06, 14.264], [-3.577, -10.354, 14.34], [1.185, -10.352, 14.26], [-3.573, -4.766, 14.257], [-5.935, -0.646, 14.389], [-5.925, -8.891, 14.246], [-10.703, -0.631, 14.316], [-1.159, -0.639, 14.313], [-1.169, -8.923, 14.371], [-8.305, -4.79, 14.281], [-3.599, -7.633, 14.354], [-6.052, -3.486, 14.299], [-8.411, 0.631, 14.361], [1.146, -7.663, 14.258], [-1.249, -3.474, 14.331], [-3.616, 0.636, 14.318], [-8.433, -7.615, 14.278], [-2.307, -8.253, 16.69], [-4.832, -4.163, 16.435], [-7.18, -0.034, 16.65], [-9.575, -4.212, 16.419], [-0.029, -4.173, 16.482], [-2.351, 0.015, 16.521], [-7.136, -8.19, 16.403], [-4.724, -6.873, 16.537], [-7.154, -2.756, 16.482], [-9.441, 1.635, 16.472], [0.084, -6.962, 16.469], [-2.547, -2.899, 16.478], [-4.655, 1.337, 16.511], [-9.525, -6.871, 16.479], [-2.544, -5.483, 16.406], [-4.787, -1.425, 16.559], [-4.852, -9.472, 16.462], [-9.68, -1.627, 16.414], [0.155, -1.144, 16.416], [-0.004, -9.651, 16.545], [-7.237, -5.521, 16.486], [-3.745, -10.26, 18.629], [-6.468, -0.946, 19.388], [0.089, -11.41, 19.175], [-4.901, -4.661, 19.242], [-1.07, -2.153, 18.444], [-7.257, -8.121, 19.221], [-1.152, -5.898, 18.606], [-9.741, -0.024, 18.42], [-9.2, -4.271, 19.195], [-1.316, -8.86, 19.721], [-3.891, -0.717, 20.905], [-9.417, -6.755, 20.646], [-2.747, -3.394, 20.701], [-10.162, 1.836, 20.699], [-4.765, -7.31, 20.336], [-11.153, -2.763, 20.58], [-7.469, 1.025, 21.308], [-6.977, -3.394, 20.776], [-9.032, 2.792, 23.518], [-8.234, -1.35, 23.518], [-5.046, 1.411, 23.518], [-7.437, -5.493, 23.518], [-4.248, -2.731, 23.518], [-1.059, 0.03, 23.518], [-3.451, -6.874, 23.518], [-0.262, -4.112, 23.518], [0.535, -8.255, 23.518], [-4.248, -9.175, 25.029], [-5.843, -0.89, 25.029], [-0.262, -10.556, 25.029], [-5.046, -5.033, 25.029], [-1.857, -2.271, 25.029], [-8.234, -7.794, 25.029], [-1.059, -6.414, 25.029], [-9.829, 0.491, 25.029], [-9.032, -3.652, 25.029], [-1.857, -8.715, 27.3], [-3.451, -0.43, 27.3], [-9.829, -5.953, 27.3], [-2.654, -4.572, 27.3], [-11.423, 2.332, 27.3], [-5.843, -7.334, 27.3], [-10.626, -1.811, 27.3], [-7.437, 0.951, 27.3], [-6.64, -3.192, 27.3], [-9.032, 2.792, 28.81], [-8.234, -1.35, 28.81], [-5.046, 1.411, 28.81], [-7.437, -5.493, 28.81], [-4.248, -2.731, 28.81], [-1.059, 0.03, 28.81], [-3.451, -6.874, 28.81], [-0.262, -4.112, 28.81], [0.535, -8.255, 28.81]]}, "work_of_adhesion_is_capped": "The calculated work to part is larger than the metal's own work of cohesion, so the work of adhesion is the latter. The work to part is the interface's, and a margin of under about 0.1 J/m² doesn't settle which would break first.", "notes_on_the_results": {"warnings": ["The first layer's atoms have moved sideways against one another by 0.7 Å in rms, so that layer has turned or rearranged under the rest of the film, and the results are for that structure. In PET-MAD this placing takes 0.92 J/m² to part, against a median of 0.97 for all 16."]}, "run_times": ["search of a film's placings with PET-MAD (180 atoms): 124 s on 16 vCPUs (Intel Xeon).", "r²SCAN+rVV10 relaxation of a slab, 2 runs (180 atoms): 337 to 3,180 s each on 60 vCPUs (AMD EPYC).", "r²SCAN+rVV10 relaxation of a slab, 5 runs (54 to 126 atoms): 48 to 3,038 s each on 16 vCPUs (AMD EPYC, Intel Xeon)."]}